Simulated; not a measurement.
{"formula": "Al2Te5", "space_group": "I4/m", "property": "band gap under pressure", "method": {"name": "r²SCAN+rVV10, from cells of slightly less and more volume with the shape and atoms relaxed, at 0 K", "program": "dft", "known_error": "In our tests of r²SCAN on nine mostly stiff crystals without moments, the gap's dE/d ln V was on average 1.0 eV from the measured one and its dE/dP 7 meV per GPa, though a soft crystal's error per GPa can be many times that."}, "notes": ["The slopes leave out spin–orbit coupling, which can change them.", "The remaining notes are on the crystal's structure and ground state.", "The gap in r²SCAN+rVV10 is typically 20 to 30% too narrow, by our tests.", "With spin–orbit coupling a gap in r²SCAN+rVV10 is usually too narrow, so it needn't be nearer the real one than the gap without."], "caution": "Some of these results are doubtful; see the notes after them.", "values": {"gap_slope_with_pressure_meV_per_GPa": -24.8, "gap_slope_with_log_volume_eV": 0.56, "least_direct_gap_slope_with_log_volume_eV": 0.69, "hydrostatic_bulk_modulus_GPa": 22.5}, "structure": {"cell": {"a": 8.051, "c": 6.874}, "sites": [["Al", "4d", 0, 0.5, 0.25], ["Te", "2a", 0, 0, 0], ["Te", "8h", 0.1827, 0.3299, 0]], "relaxed_in": "r²SCAN+rVV10", "starting_structure": "a calculated one from the Alexandria database"}, "ground_state": {"method": "r²SCAN+rVV10", "program": "dft", "energy_above_hull_meV_per_atom": 0, "band_gap_eV": 1.47, "band_gap_with_spin_orbit_eV": 1.29, "magnetic_order": "none"}, "notes_on_the_results": {"notes": ["With 2% less and more volume (steps of 0.02 in ln V), and the shape and atoms relaxed, the pressure changes by +0.48 and −0.42 GPa, which is a bulk modulus of 22.5 GPa. Each 1% of volume changes a by 0.41% and c by 0.18%.", "The r²SCAN+rVV10 gap changes by −14 meV when squeezed and by +8 meV when stretched, so dE/d ln V is 0.56 eV and dE/dP is −24.8 meV per GPa. The two sides differ, so that slope is rough.", "The least direct gap changes by −14 meV when squeezed and by +14 meV when stretched, so its dE/d ln V is 0.69 eV and its dE/dP is −30.9 meV per GPa.", "A slope of under 1 eV in the volume is within the method's error, so even its sign is unsure."]}, "run_times": {"this_property": ["r²SCAN+rVV10 relaxation in a fixed cell, 7 runs (7 atoms, 192 k-points): from 5 s (1 step) to 11 s (5 steps) on 16 vCPUs (AMD EPYC), summing to 59 s.", "r²SCAN+rVV10 single point with band energies, 3 runs (7 atoms, 45 k-points, bands at 28 k-points): 9 to 11 s each on 4 vCPUs (AMD EPYC), summing to 29 s.", "Together these used 18 vCPU-minutes."]}}